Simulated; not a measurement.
{"formula": "MnGa2AlS6", "space_group": "C2/c", "property": "Bader charges", "method": {"name": "r²SCAN, with Bader's analysis of the density", "program": "our DFT code", "known_error": "In our tests on over 100 crystals, our DFT code's and VASP's mean charges of an element differed by 0.01 e in the median, and by about 0.3 e at most, in perchlorates, where our DFT code's match a calculation with all the electrons."}, "notes": ["Sites are numbered by element in the order of the structure's list, and are given only where an element's atoms differ by 0.05 e or more.", "A Bader charge is not an oxidation state: in a salt it's usually smaller, and in an alloy it also counts how the atoms share the space.", "Our own script averages the atoms' charges, and gives any maximum of the density on a bond between two like atoms of a non-metal or metalloid to those atoms.", "The remaining notes are on the crystal's structure and ground state.", "r²SCAN can choose the wrong magnetic order, or give one to a crystal that really has none."], "caution": "The crystal's structure or ground state is in some doubt; see the notes after the results.", "structure": {"cell": {"a": 11.513, "b": 10.565, "c": 6.351, "beta": 97.59}, "sites": [["Mn", "4e", 0, 0.0895, 0.25], ["Ga", "8f", 0.1827, 0.4074, 0.2937], ["Al", "4e", 0, 0.7428, 0.25], ["S", "8f", 0.1138, 0.0858, 0.6346], ["S", "8f", 0.1185, 0.2364, 0.098], ["S", "8f", 0.1281, 0.4089, 0.6247]], "relaxed_in": "r²SCAN", "starting_structure": "a calculated one from the Alexandria database"}, "values": {"mean_charges_e": {"Mn": 1.36, "Ga": 1.35, "Al": 2.38, "S": -1.07}, "charges_of_unlike_sites_e": {"S1": -1.11, "S2": -1.02, "S3": -1.09}, "mean_basin_volumes_Å3": {"Mn": 10.3, "Ga": 12.4, "Al": 4.6, "S": 25.3}}, "ground_state": {"method": "r²SCAN", "program": "our DFT code", "energy_above_hull_meV_per_atom": 66, "magnetic_order": "antiferromagnetic"}, "notes_on_the_results": {"notes": ["The remaining notes are on the crystal's structure and ground state.", "Without a U, the gap in r²SCAN of a compound with moments on an open d shell can be several times too narrow."]}, "run_times": {"this_property": ["Our DFT code, r²SCAN single point with Bader charges (40 atoms, 120 k-points, spin-polarised): 1.8 min on 16 vCPUs (AMD EPYC)."]}}